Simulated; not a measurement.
{"formula": "Ca3AgSn3", "space_group": "C2/m", "property": "Mössbauer parameters", "of": {"nucleus": "119Sn"}, "method": {"name": "r²SCAN", "program": "dft", "known_error": "In our tests its isomer shifts missed 27 measured ones by 0.12 mm/s on average, and its splittings were typically a quarter off, and too large for tin(II)."}, "notes": ["The parameters are for atoms at rest. Velocities are for the γ ray of 23.87 keV. The splitting has the sign of eQVzz, for the excited level's tabulated quadrupole moment Q of −132 mb (Stone, IAEA, INDC(NDS)-0833, 2021). A site's number counts its element's sites in the structure's order.", "The isomer shift is against CaSnO₃ or SnO₂, from the density at the nucleus by a straight line that is fitted to the measured shifts of 27 sites. How well it ranks similar crystals hasn't been tested.", "Spin–orbit coupling is left out, which can move the gradients at and beside Sn. In our tests it moved some heavy elements' by next to nothing, and Bi's in Bi₂Se₃ by over half.", "Where the asymmetry is near 1, the signs and Vzz's axis say little."], "structure": {"cell": {"a": 11.376, "b": 4.757, "c": 15.361, "beta": 109.45}, "sites": [["Ca", "4i", 0.0408, 0, 0.3858], ["Ca", "4i", 0.0969, 0, 0.9197], ["Ca", "4i", 0.2375, 0, 0.2297], ["Ag", "4i", 0.2563, 0, 0.608], ["Sn", "4i", 0.3682, 0, 0.4536], ["Sn", "4i", 0.3838, 0, 0.924], ["Sn", "4i", 0.4725, 0, 0.7658]], "relaxed_in": "r²SCAN", "starting_structure": "a calculated one from the Alexandria database"}, "values": {"sites": {"Sn1": {"isomer_shift_mm_per_s": 1.9, "quadrupole_splitting_mm_per_s": -1.04, "Vzz_1e21_V_per_m2": 12.5, "asymmetry": 0.22, "Vzz_axis": "at 69° to its shortest bond (to Ag)"}, "Sn2": {"isomer_shift_mm_per_s": 1.96, "quadrupole_splitting_mm_per_s": 1.19, "Vzz_1e21_V_per_m2": -12.6, "asymmetry": 0.93, "Vzz_axis": "along b"}, "Sn3": {"isomer_shift_mm_per_s": 1.93, "quadrupole_splitting_mm_per_s": -1.46, "Vzz_1e21_V_per_m2": 17.4, "asymmetry": 0.28, "Vzz_axis": "towards a neighbouring Sn"}}, "mean_isomer_shift_mm_per_s": 1.93}, "ground_state": {"method": "r²SCAN", "program": "dft", "energy_above_hull_meV_per_atom": 0, "magnetic_order": "none"}, "notes_on_the_results": {"notes": ["By Löwdin's projections, Sn1's valence shell holds 1.47 s and 3.28 p electrons, of which the p orbital along the axis of Vzz holds 0.95 electrons, and the two across it 1.17 each on average; Sn2's valence shell holds 1.42 s and 3.19 p electrons, of which the p orbital along the axis of Vzz holds 1.25 electrons, and the two across it 0.97 each on average; Sn3's valence shell holds 1.46 s and 3.37 p electrons, of which the p orbital along the axis of Vzz holds 0.89 electrons, and the two across it 1.24 each on average. These counts move charge from anions to cations, so they compare only between sites with like neighbours, and to about 0.03 electron. In our tests such counts followed large changes of a gradient, but not always those of about 10%. In a few test crystals an s electron was worth about +3.6 mm/s of shift, and a p electron −0.4."]}, "run_times": {"this_property": ["r²SCAN single point with electric field gradients, 2 runs (14 atoms): 18 s (288 k-points) and 27 s (540 k-points) on 16 vCPUs (AMD EPYC).", "r²SCAN single point (14 atoms, 288 k-points): 29 s on 16 vCPUs (AMD EPYC).", "Together these used 20 vCPU-minutes."]}}